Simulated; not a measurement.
{"formula": "NICl", "space_group": "P2_1/c", "property": "relaxed structure and formation energy", "method": {"name": "r²SCAN+rVV10", "program": "dft", "known_error": "On crystals of molecules or chains in our tests, it missed measured formation enthalpies by 0.07 eV per atom and volumes by 3% on average. Its competing phases and elements may have used any of our builds. Put on one zero, their energies agreed within 0.13 meV per atom in nine of ten, but about one magnetic run in fifty ended in another state."}, "notes": ["The values with spin–orbit coupling rest on a further run, with no atom moved. All the others leave it out.", "The hull is built from a list of measured and predicted phases of these elements, in the same method. Most of those were relaxed by a learned potential and then loosely by DFT, which in a few left the potential's cell as it was.", "Our list of phases has no other structure of this formula, so none was compared.", "The gap of a halide in r²SCAN+rVV10 is typically 25 to 35% too narrow, by our tests."], "values": {"formation_energy_eV_per_atom": -0.146, "energy_above_hull_meV_per_atom": 37, "cohesive_energy_eV_per_atom": 2.67, "band_gap_eV": 1.62, "gap_is_direct": false, "least_direct_gap_eV": 1.68, "density_g_per_cm3": 3.08, "volume_Å3_per_atom": 31.71, "magnetic_order": "none", "formation_energy_with_spin_orbit_eV_per_atom": -0.154, "band_gap_with_spin_orbit_eV": 1.6, "least_direct_gap_with_spin_orbit_eV": 1.67, "dimensions_of_bonding": 1, "is_polar": false, "nearest_neighbours_Å": {"N–N": 1.09, "I–Cl": 2.57}, "neighbours": {"N": "1 N at 1.09 Å", "I": "2 Cl at 2.57 Å (179° apart)", "Cl": "2 I at 2.57 Å (111° apart)"}, "lowest_mixture_of_other_formulas": [{"formula": "ICl", "space_group": "P2_1/c", "share_of_atoms": 0.667, "formation_energy_eV_per_atom": -0.251, "structure_is_from": "the Materials Project"}, {"formula": "N2", "space_group": "P4_2/mnm", "share_of_atoms": 0.333, "formation_energy_eV_per_atom": -0.047, "structure_is_from": "the Materials Project"}], "energy_above_that_mixture_meV_per_atom": 37}, "structure": {"cell": {"a": 10.516, "b": 4.603, "c": 8.463, "beta": 111.75}, "sites": [["N", "4e", 0.003, 0.0953, 0.4629], ["I", "4e", 0.3231, 0.7483, 0.4181], ["Cl", "4e", 0.325, 0.0675, 0.1691]], "relaxed_in": "r²SCAN+rVV10", "before_relaxation": {"source": "a calculated one from the Alexandria database", "space_group": "P2_1/c", "cell": {"a": 12.148, "b": 5.112, "c": 8.491, "beta": 107}, "sites": [["N", "4e", 0.0085, 0.0761, 0.4581], ["I", "4e", 0.3188, 0.7496, 0.3824], ["Cl", "4e", 0.3183, 0.0367, 0.1323]]}}, "notes_on_the_results": {"notes": ["DFT reaches this structure both by itself and after a learned potential has taken the relaxation's first steps. No distortion of lower symmetry was looked for, except any that an order of spins or orbitals brings, so the crystal may be unstable against one.", "The strongest bonds, judged by their lengths, form chains and separate N₂ groups, and the shortest contact between those is N–Cl at 3.54 Å.", "The formation energy is relative to N₂ molecules, solid I₂ and Cl₂ molecules.", "No moments survive from a start with parallel spins.", "The band gap is indirect, from Γ to a point near k = (0.5, 0.17, 0). The least direct gap lies at Γ. Here k is in the reciprocal axes of the conventional cell."]}, "run_times": {"relaxation_and_ground_state": ["The learned potential PET-MAD, first guess at the structure, which DFT may not use (12 atoms): 17 s on 4 vCPUs (AMD EPYC).", "r²SCAN+rVV10 single point, 3 runs (12 atoms): from 11 s (18 k-points) to 18 s (18 k-points, spin-polarised) on 4 vCPUs (Intel Xeon), summing to 47 s.", "r²SCAN+rVV10 relaxation, 3 runs (12 atoms): from 8 s (18 k-points, 2 steps) to 17 s (24 k-points, 11 steps) on 16 vCPUs (Intel Xeon), summing to 35 s.", "r²SCAN+rVV10 relaxation (12 atoms, 12 k-points, 8 steps): 32 s on 4 vCPUs (Intel Xeon).", "r²SCAN+rVV10 single point with band energies (12 atoms, 32 k-points, bands at 71 k-points): 16 s on 16 vCPUs (Intel Xeon).", "r²SCAN+rVV10 single point with band energies (12 atoms, 32 k-points, bands at 20 k-points): 21 s on 4 vCPUs (Intel Xeon).", "r²SCAN+rVV10+SOC single point with band energies (12 atoms, 18 k-points, bands at 13 k-points): 13 s on 16 vCPUs (Intel Xeon).", "Together these used 25 vCPU-minutes."]}}